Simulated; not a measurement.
{"step": "C2H5* → CH3* + CH2*", "face": "TaSi₂(10-12)", "about": "Part of a network of reactions for the thermal atomic layer deposition of TaSi2 on itself. The slab was cut from the crystal at rev-vdW-DF2's lattice (a = 4.800, c = 6.586 Å), and is 7.6 Å thick, with its lowest 52% of atoms held and Si outermost. In rev-vdW-DF2 it had the lowest surface energy of 24 endings of 6 low-index faces that aren't polar, each in its smallest cell, at chemical potentials midway between those of the film's equilibria with its two neighbouring solids. In rev-vdW-DF2's tests of this slab with Cl, CO and an adatom, a finer k-mesh than the energies' moved an energy of adsorption by up to 0.009 eV (0.6%), a wider cell (where the site was the same) by 0.01 eV (0.7%), and more held layers by 0.06 eV (3.8%), where the percentages are of those energies' mean size.", "method": "Plane-wave PAW DFT in our DFT code. rev-vdW-DF2 made the structures and vibrations, from starts that learned potentials proposed, and r²SCAN+rVV10, optB88-vdW and RPBE are single points on those structures. optB88-vdW is close kin to rev-vdW-DF2, so their agreement shows little, and RPBE has no dispersion, so it binds large fragments too weakly. A star marks what is adsorbed. Each fragment is alone in its cell on a clean face, where a film that grows is crowded and rough. Energies are electronic, with no zero-point energy unless they say so. The slab is Ta27Si60, with its lowest 45 atoms held, in a cell of 1.53 nm² by 25 Å, with a dipole correction. Its k-mesh is 2×2 shifted for structures and 3×3 shifted for energies, which are extrapolated from a Gaussian smearing of 0.2 eV. Each energy had a search for lower electronic states. rev-vdW-DF2's also tested for a magnet, and the other methods have spin only where it found one. Wavenumbers are with the slab held still, so by the reduced mass the stretch of a bond to one of its atoms is too low, by up to about half where that atom is much the lighter. Reactants and products are each at their lowest found, and apart, from runs that aren't among those timed here. Atoms count as bonded within 1.22 times the sum of their covalent radii plus 0.1 Å, and hollows of different stacking aren't told apart.", "search": "The learned potential PET-MAD began 18 scans and 40 guesses with the bonds half made, and refined the lowest, which it also tried at 24 other places. Another learned potential climbed from 32 copies of the lowest tops. DFT tried 4 of the lowest paths, and a lower one may exist. Moves between sites and conformers are taken to be faster than the step. One calculator jumped between all these structures, which is the likely cause of any warning on its trajectory's energy.", "known_errors": ["Against 15 barriers of small molecules on Ru, Rh, Ir and NiAl, derived from measurements (three are those of functionals that match molecular beams, one of them RPBE), the mean absolute error was 0.41 eV (46% of the mean size) in rev-vdW-DF2, 0.50 (55%) in r²SCAN+rVV10, 0.35 (39%) in optB88-vdW and 0.16 (18%) in RPBE. On average rev-vdW-DF2 put the 7 from the gas 0.56 eV (77%) too low, the 5 splittings on the surface 0.29 eV (31%) too low and the 3 recombinations 0.28 eV (22%) too high. In rev-vdW-DF2, 29 differences between them of over 0.2 eV (0.87 on average) were 58% off, and 86% had the right sign. So rev-vdW-DF2 missed our pass mark (0.2 eV and 25%, with differences under 50% off and 85% right in sign). RPBE met it. Trends between faces are barely tested. No measured case had a halogen, a precursor or a large ligand, or was on Mo or a silicide.", "A random 162 steps were searched again on PET-MAD alone, about three times as hard and from another seed. In rev-vdW-DF2 its top was over 0.1 eV lower (about 14% of a typical barrier) in 24, and that much higher in 11. Only 10 of the lower ones were converged saddles that lead to the products, and those were at most 0.5 eV lower.", "As a test of the program alone, VASP made r²SCAN+rVV10 single points on the same structures for 1099 steps of smaller fragments without spin. Its barriers differed from our DFT code's by a mean 0.004 eV (0.6% of their mean size), and by at most 0.03."], "outcome": "The top is a saddle that was converged on DFT's forces, with a negative curvature along its mode. DFT relaxations from its two sides gave the structures before and after it. Those could stop at 0.05 eV/Å, so either may be a shelf and no true minimum.", "top_above_the_reactants_eV": {"rev-vdW-DF2": 1.82, "r²SCAN+rVV10": 1.87, "optB88-vdW": 1.84, "RPBE": 1.82, "range": "0.05 eV, 3% of their mean size (0.05 eV without RPBE)"}, "reaction_energy_eV": {"rev-vdW-DF2": -0.07, "r²SCAN+rVV10": -0.14, "optB88-vdW": -0.08, "RPBE": 0.15, "range": "0.29 eV, 264% of their mean size (0.07 eV without RPBE)", "signs": "differ, but only by RPBE's"}, "rates": {"about": "By transition-state theory, at kT/h over the highest in free energy of the top and the two sides, with no tunnelling, diffusion or count of equivalent paths. Where two fragments meet, a constant is per site, and is to be multiplied by both coverages. The adsorbate's atoms vibrate harmonically on a rigid slab, with imaginary modes and those under 50 cm⁻¹ raised to that, which understates the entropy of what is loosely bound.", "°C": [200, 300, 400], "forward": {"rev-vdW-DF2_zero_point_change_to_the_top_eV": -0.08, "rev-vdW-DF2_prefactor_over_the_top_at_300_°C_per_s": "8.1e+12", "log10_rate_constant_per_s": {"rev-vdW-DF2": [-5.7, -2.4, 0.0], "r²SCAN+rVV10": [-6.2, -2.8, -0.4], "optB88-vdW": [-5.9, -2.6, -0.2], "RPBE": [-5.7, -2.4, 0.0], "range": [0.5, 0.4, 0.4], "range_without_RPBE": [0.5, 0.4, 0.4]}}, "backward": {"rev-vdW-DF2_zero_point_change_to_the_top_eV": 0.04, "rev-vdW-DF2_prefactor_over_the_top_at_300_°C_per_s": "2.0e+13", "log10_rate_constant_per_s": {"rev-vdW-DF2": [-7.4, -3.7, -1.2], "r²SCAN+rVV10": [-8.6, -4.7, -2.0], "optB88-vdW": [-7.7, -4.0, -1.4], "RPBE": [-5.0, -1.8, 0.5], "range": [3.6, 2.9, 2.5], "range_without_RPBE": [1.2, 1.0, 0.8]}}}, "in_rev-vdW-DF2": {"apart": {"C2H5*": "C to 1 Si and 1 Ta; H to 1 Ta", "CH2*": "C to 1 Si and 2 Ta; H to 1 Ta", "CH3*": "C to 1 Si and 1 Ta; H to 1 Ta"}, "along_the_path": {"before": {"eV_against_the_top_on_the_structures_mesh": -1.69, "parting_C1–C4_Å": 1.53, "bonded": "C to 1 Si and 1 Ta; H to 1 Ta"}, "top": {"eV_against_the_top_on_the_structures_mesh": 0.0, "parting_C1–C4_Å": 2.1, "bonded": "C to 1 Si and 1 Ta; C to 1 Si"}, "after": {"eV_against_the_top_on_the_structures_mesh": -1.39, "parting_C1–C4_Å": 3.09, "bonded": "C to 1 Si and 1 Ta; C to 1 Si"}}, "at_the_top": {"bonds_to_the_slab_Å": {"C1–Si(s)": [2.0], "C1–Ta(s)": [2.31], "C4–Si(s)": [2.15]}, "own_bonds_Å": {"C1–H2": 1.09, "C1–H3": 1.09, "C4–H5": 1.1, "C4–H6": 1.1, "C4–H7": 1.09}, "bader_charge_e": -0.78, "bader_charges_e": {"C1": -0.73, "H2": 0.07, "H3": 0.06, "C4": -0.35, "H5": 0.05, "H6": 0.06, "H7": 0.06}, "work_function_eV": {"clean": 4.94, "with_it": 4.43}, "d_band_centre_of_the_bonded_atoms_when_clean_eV": 0.62, "largest_move_of_a_slab_atom_Å": 0.23, "wavenumbers_cm-1": "539i 104 142 205 215 341 482 634 725 802 919 978 1178 1309 1368 1411 2919 2996 3038 3085 3094", "structure_Å": "C1 0.00 0.00 1.21; H2 -0.77 -0.05 1.98; H3 0.88 0.58 1.51; C4 0.73 -1.78 2.05; H5 -0.15 -2.38 2.34; H6 1.58 -2.42 1.75; H7 1.06 -1.14 2.86; Ta(s) -1.10 0.52 -0.76; Si(s) 0.40 -1.50 -0.05"}}, "doubts": ["Some of these results are doubtful; see the notes after them."], "notes_on_the_results": {"doubts": ["CH2* moves an atom of the slab by 0.92 Å, so it doesn't simply lie on the face as that was cut."]}, "run_times": ["a search for a fragment's poses with the learned potential PET-MAD (94 atoms): 201 s on 16 vCPUs (Intel Xeon).", "a search for a step's saddles with the learned potential PET-MAD (94 atoms): 1,510 s on 16 vCPUs (AMD EPYC).", "rev-vdW-DF2 search for a saddle and its ends in our DFT code, with the learned potential PET-MAD choosing the steps, 2 runs (94 atoms): 719 to 1,261 s each on 16 vCPUs (AMD EPYC).", "rev-vdW-DF2 relaxation of a slab in our DFT code (87 atoms): 36 s on 16 vCPUs (AMD EPYC).", "rev-vdW-DF2 single point on a slab in our DFT code, with a search for lower electronic states, 3 runs (87 to 94 atoms): 24 to 350 s each on 16 vCPUs (AMD EPYC).", "r²SCAN+rVV10 single point on a slab in our DFT code, with a search for lower electronic states, 2 runs (87 to 94 atoms): 135 to 180 s each on 16 vCPUs (AMD EPYC).", "optB88-vdW single point on a slab in our DFT code, with a search for lower electronic states, 2 runs (87 to 94 atoms): 43 to 83 s each on 16 vCPUs (AMD EPYC).", "RPBE single point on a slab in our DFT code, with a search for lower electronic states, 2 runs (87 to 94 atoms): 48 to 59 s each on 16 vCPUs (AMD EPYC).", "searches for saddles and their ends with a learned potential, and not DFT (94 atoms): 21 s on one shared H100.", "rev-vdW-DF2 force constants of an adsorbate by finite differences in our DFT code, 2 runs (94 atoms): 467 to 605 s each on 16 vCPUs (AMD EPYC, Intel Xeon)."]}